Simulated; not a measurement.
{"formula": "Sr3IrZn3", "space_group": "C2/m", "property": "electric field gradients and quadrupole couplings", "method": {"name": "r²SCAN", "program": "dft", "known_error": "These runs use's own PAW data, which differ from the ground state's."}, "notes": ["The gradients are for atoms at rest. Vzz is the tensor's principal value of largest size. A coupling is the size of eQVzz/h, for the isotope's tabulated quadrupole moment Q (Stone, IAEA, INDC(NDS)-0833, 2021). A site's number counts its element's sites in the structure's order.", "Spin–orbit coupling is left out, which can move the gradients at and beside Ir. In our tests it moved some heavy elements' by next to nothing, and Bi's in Bi₂Se₃ by over half."], "structure": {"cell": {"a": 11.469, "b": 4.392, "c": 15.756, "beta": 107.53}, "sites": [["Sr", "4i", 0.0247, 0, 0.3913], ["Sr", "4i", 0.107, 0, 0.9214], ["Sr", "4i", 0.2563, 0, 0.2464], ["Ir", "4i", 0.2747, 0, 0.6165], ["Zn", "4i", 0.3111, 0, 0.4619], ["Zn", "4i", 0.4033, 0, 0.9194], ["Zn", "4i", 0.4407, 0, 0.7615]], "relaxed_in": "r²SCAN", "starting_structure": "a calculated one from the Alexandria database"}, "values": {"sites": {"Sr1": {"Vzz_1e21_V_per_m2": 5.94, "asymmetry": 0.75, "isotope": "87Sr", "quadrupole_coupling_size_MHz": 43.8, "highest_NQR_line_MHz": 6.96}, "Sr2": {"Vzz_1e21_V_per_m2": 1.54, "asymmetry": 0.23, "isotope": "87Sr", "quadrupole_coupling_size_MHz": 11.4, "highest_NQR_line_MHz": 1.89}, "Sr3": {"Vzz_1e21_V_per_m2": 5.52, "asymmetry": 0.12, "isotope": "87Sr", "quadrupole_coupling_size_MHz": 40.7, "highest_NQR_line_MHz": 6.77}, "Ir": {"Vzz_1e21_V_per_m2": -8.65, "asymmetry": 0.53, "Vzz_axis": "towards a neighbouring Zn", "isotope": "191Ir", "quadrupole_coupling_size_MHz": 171, "highest_NQR_line_MHz": 89.2}, "Zn1": {"Vzz_1e21_V_per_m2": 5.9, "asymmetry": 0.22, "isotope": "67Zn", "quadrupole_coupling_size_MHz": 17.4, "highest_NQR_line_MHz": 5.17}, "Zn2": {"Vzz_1e21_V_per_m2": -5.11, "asymmetry": 0.51, "isotope": "67Zn", "quadrupole_coupling_size_MHz": 15.1, "highest_NQR_line_MHz": 4.32}, "Zn3": {"Vzz_1e21_V_per_m2": -9.48, "asymmetry": 0.44, "isotope": "67Zn", "quadrupole_coupling_size_MHz": 28.0, "highest_NQR_line_MHz": 8.11}}}, "ground_state": {"method": "r²SCAN", "program": "dft", "energy_above_hull_meV_per_atom": 20, "magnetic_order": "none"}, "notes_on_the_results": {"notes": ["By Löwdin's projections in the DFT code, Ir's d orbitals hold 8.50 electrons, and dxy + dx²−y² − (dxz + dyz)/2 − dz² is +0.05, with z along the axis of Vzz. These counts move charge from anions to cations, so they compare only between sites with like neighbours, and to about 0.03 electron. A positive imbalance makes Vzz more positive, but uneven p orbitals, which aren't counted, often outweigh it.", "The gradient at Ir is less sure than the known error says.", "At Sr1, Sr2, Sr3, Zn1, Zn2 and Zn3, a coarser mesh of k-points may change the gradient by up to a quarter, or by 0.04 × 10²¹ V/m² where it is small."]}, "run_times": {"this_property": ["r²SCAN single point with electric field gradients (14 atoms, 540 k-points): 54 s on 16 vCPUs (Intel Xeon).", "r²SCAN single point with electric field gradients on a coarser k-mesh as a check (14 atoms, 288 k-points): 2.6 min on 4 vCPUs (Intel Xeon).", "r²SCAN single point (14 atoms, 288 k-points): 23 s on 16 vCPUs (AMD EPYC).", "Together these used 31 vCPU-minutes."]}}